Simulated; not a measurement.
{"formula": "Cs2AgCrCl6", "space_group": "Fm-3m", "property": "magnetic ordering temperature, exchange couplings and magnons", "method": {"name": "r²SCAN+U+rVV10 (U = 1 eV on Cr) fit to collinear orders' energies, with a classical Monte Carlo", "program": "The DFT code and UppASD 6.0.2", "known_error": "On oxides and fluorides with a U it was mostly too low, and came within a quarter of the measured ordering temperature for 7 of 9 in our first test but only 1 of 11 in a second, where it gave 0.1 to 2 times the measured one, and it was far too high for a ferromagnetic iodide."}, "notes": ["These values belong to the calculated collinear order, which may well not be the real one, and another order would have others.", "The couplings are from the energies of collinear orders, with the relaxed crystal held. 8 runs were made, in cells of up to 40 atoms. The k-meshes have 32 to 64 points.", "The model leaves out anisotropy, which can hold a collinear order against a small gain.", "The Curie–Weiss temperature is much rougher than an ordering temperature, and can have the wrong sign where couplings compete.", "A coupling's neighbours are the number of such pairs that an atom of its first site has, on average.", "With the same couplings, quantum spins S would have mean-field and Curie–Weiss temperatures (S + 1)/S times as large as these classical ones.", "With a U the couplings and magnons may still be too strong. Classical spins order too low, which can hide that in the temperature.", "The remaining notes are on the crystal's structure and ground state.", "In our tests on five chlorides and bromides, the gap in r²SCAN with a U was up to 1.5 eV too narrow.", "r²SCAN+U+rVV10 can choose the wrong magnetic order, or give one to a crystal that really has none."], "caution": "Some of these results are doubtful; see the notes after them.", "structure": {"cell": {"a": 10.147}, "sites": [["Cs", "8c", 0.25, 0.25, 0.25], ["Ag", "4a", 0, 0, 0], ["Cr", "4b", 0.5, 0.5, 0.5], ["Cl", "24e", 0.2658, 0, 0]], "relaxed_in": "r²SCAN+U+rVV10 (U = 1 eV on Cr)", "starting_structure": "a calculated one from the Alexandria database"}, "values": {"neel_temperature_K": null, "mean_field_temperature_K": null, "curie_weiss_temperature_K": -32, "model_keeps_the_order": false, "magnon_bandwidth_meV": null, "mean_spins_with_what_they_induce_μB": {"Cr": 3.0}, "chief_couplings": [{"pair": "Cr–Cr", "distance_Å": 7.17, "neighbours": 12, "spins": "67% opposed", "J_meV": -0.64}, {"pair": "Cr–Cr", "distance_Å": 10.15, "neighbours": 6, "spins": "parallel", "J_meV": -0.12}]}, "ground_state": {"method": "r²SCAN+U+rVV10", "program": "dft", "energy_above_hull_meV_per_atom": 0, "magnetic_order": "antiferromagnetic"}, "notes_on_the_results": {"notes": ["They are fitted to E = −Σ J e·e over pairs of unit vectors, so a positive J favours parallel spins. There are 2 couplings, out to 10.1 Å, which take in those of longer bonds. The fit misses the energies by 0.01 meV per spin, where those energies span 5.1 meV per spin.", "All of one atom's couplings add up to: Cr +1.84 meV. In such a sum each counts as positive where it favours this order. In the model, parallel spins lie 5.1 meV per spin above this order, with the structure held.", "Cooled in UppASD, the model ends in another collinear order, 0.23 meV per spin below this order. That gain is 20.2% of the cooled state's energy. In that state the Cr–Cr pairs at 7.17 Å that are opposed in this order have a mean cosine of −0.50, and the Cr–Cr pairs at 7.17 Å that are parallel in this order have a mean cosine of 0.00.", "In a classical Monte Carlo (UppASD) the cooled state orders at 3.3 K, against 8.9 K in mean field. Since that state isn't the collinear order that was calculated, neither of its temperatures is given as a value."]}, "run_times": {"this_property": ["r²SCAN+U+rVV10 single point, 8 runs (spin-polarised): from 52 s (20 atoms, 64 k-points) to 6.3 min (40 atoms, 36 k-points) on 4 vCPUs (Intel Xeon), summing to 21 min.", "UppASD, classical Heisenberg Monte Carlo temperature scan with the model's ground state (2 spins and 18 couplings per cell, supercells of some thousands of spins): 46 s on 16 vCPUs (AMD EPYC).", "Together these used 95 vCPU-minutes."]}}